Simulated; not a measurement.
{"property": "adsorption energy beyond DFT", "adsorbate": "H", "adsorbate_name": "hydrogen atom", "adsorbate_formula": "H", "surface": "bare Cu(111)", "series": ["Adsorption of single atoms on bare Cu(111), changing the element", "Adsorption of H on the close-packed faces of bare metals, changing the metal", "Adsorption of H on bare Cu, changing the face", "Adsorption of H on the metals, nitrides and oxides that meet in selective deposition, changing the surface"], "definition": "The energy of the slab with one adsorbate, less those of the relaxed clean slab and the free adsorbate, so that a negative one means binding. It has no zero-point, thermal or spin–orbit term.", "slab": "The slab was cut from the bulk crystal, with 4 atomic layers. The lowest 2 are held at the bulk's places. Its cell has 64 Cu, and one adsorbate on one side, which is 1.14 per nm².", "structures": "A value beyond DFT is from single points on r²SCAN+rVV10's lattice and structures, and not at its own minimum. The structure with the adsorbate is the lowest found in which it stays whole, from poses that learned potentials proposed. It is bonded to 3 Cu of the surface, in a hollow with no atom of the next layer beneath it.", "methods": {"RPA": "Exact exchange and the RPA's correlation on PBEsol's orbitals, with PAW, cutoffs of 570 eV for the orbitals and 200 eV for the response, and the DFT code's own corrections for that cutoff and for the mesh. It takes the whole slab, without spin, in a cell 20 Å high, with a shifted 2×2 mesh, and the free adsorbate in a box, spin-polarised, with 1 unpaired electron. The slab has Fermi–Dirac smearing of 0.1 eV.", "the functionals": "Plane-wave PAW DFT, with a dipole correction and Gaussian smearing of 0.2 eV, extrapolated to none. r²SCAN+rVV10 relaxed the slabs at a cutoff of 570 eV with a shifted 2×2 mesh, and their energies are single points with a shifted 4×4 mesh. rev-vdW-DF2, vdW-DF2 and RPBE each relaxed the lowest structure and its references again, with no search of its own (so a looser form may be lower in it) and with the slab scaled to its own lattice, at 510 eV (570 for vdW-DF2). The free adsorbate is in a box, at Γ with 0.01 eV of smearing. The DFT code's cutoffs are the middle of a smooth edge, and its single points have its search for lower electronic states. The slab's runs have no spin, and that with the adsorbate was tested for a magnetic state."}, "known_errors": {"beyond DFT": "Against 14 measured energies of H, O, I, CH₃, CO and NO on late transition metals, RPA erred by 0.12 eV (6%) on average, which met our marks; r²SCAN+rVV10 erred by 0.54 eV (27%) in the same cases. In tests of convergence alone, a finer mesh or a higher response cutoff moved the RPA by 0.01 eV (1%) on average.", "the functionals": "Against 21 measured energies of atoms, CH₃, CO and NO on late transition metals, most at a higher coverage than ours, r²SCAN+rVV10 failed our check. It missed them by 0.55 eV on average (23% of their mean), always binding too strongly, and changes between like cases by 0.14 eV (38%). The other methods' errors in the energies were 20% in rev-vdW-DF2, 8% in vdW-DF2 and 8% in RPBE. For CO and NO alone r²SCAN+rVV10's error was 51%, and it put CO on another site on 4 of 5 metals where it is measured on top. Against the RPA on its own structures, on Cu, Ru, Mo and TiN, r²SCAN+rVV10 bound molecules more strongly by 0.42 eV on average (44%, in 38 cases), and atoms and radicals by 0.45 eV (12%, in 17). rev-vdW-DF2 did so by 21% and 13%. In 70 random cases, two searches that were at least as thorough as this one differed by over 0.05 eV in five (by up to 1.2 eV, or about 50%), and in a sixth only one of them found a minimum with the molecule whole. So a lower structure is missed in a few per cent or more. In 25 cases, 1.3 to 2 times the area moved the energy by 0.02 eV on average (1%), and 0.19 at most. On ten metallic faces two more held layers moved CO's and O's energies by 0.06 eV on average (2%), and by 0.13 at most."}, "adsorption_energy_eV": {"RPA": -2.51, "r²SCAN+rVV10": -2.69, "rev-vdW-DF2": -2.63, "vdW-DF2": -2.37, "RPBE": -2.37}, "agreement": "All the methods agree on the sign.", "structure": {"about": "In Å, from the slab's nearest atom, with z along the outward normal.", "cell_ang": [[10.07, 0.0, 0.0], [-5.035, 8.721, 0.0], [0.0, 0.0, 23.0]], "adsorbate": ["H 0.01 1.45 0.93"], "nearest_atoms_of_the_slab": ["Cu 0.00 0.00 0.00", "Cu 1.26 2.18 0.00", "Cu -1.26 2.18 0.01", "Cu 2.53 -0.01 -0.05", "Cu -2.53 -0.01 -0.06", "Cu 0.00 4.38 -0.06", "Cu -1.25 0.72 -2.08", "Cu 0.01 2.90 -2.08", "Cu 1.27 0.72 -2.09", "Cu 1.26 -2.18 -0.05"]}, "run_times": ["the RPA on PBEsol's orbitals, in the DFT code (65 atoms): 95 s on one H200.", "the RPA on PBEsol's orbitals, in the DFT code (64 atoms): 100 s on one H100.", "the RPA on PBEsol's orbitals, for the free adsorbate, in the DFT code (1 atoms): 11 s on one H100."]}